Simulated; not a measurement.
{"formula": "LiVSeS", "space_group": "P-3m1", "property": "magnetic ground state among collinear orders", "method": {"name": "r²SCAN", "program": "dft", "known_error": "On insulators without a U in our tests, it told rightly whether a magnet has a net moment or is an antiferromagnet in 124 of 135, missed measured ordered moments by 0.4 μB on average, and gave an order to 9 of 22 that really have none. Its competing phases and elements may have used any of our builds. Put on one zero, their energies agreed within 0.13 meV per atom in nine of ten, but about one magnetic run in fifty ended in another state."}, "notes": ["The moments are spins alone, and a site's is that within a sphere whose radius is about 0.4 of its atom's shortest bond."], "caution": "Some of these results are doubtful; see the notes after them.", "structure": {"cell": {"a": 3.41, "c": 13.004}, "sites": [["Li", "1a", 0, 0, 0], ["Li", "1b", 0, 0, 0.5], ["V", "2c", 0, 0, 0.2383], ["Se", "2d", "1/3", "2/3", 0.3613], ["S", "2d", "1/3", "2/3", 0.1283]], "relaxed_in": "r²SCAN", "starting_structure": "a calculated one from the Open Quantum Materials Database"}, "values": {"magnetic_order": "antiferromagnetic", "kind_of_order_is_decided_in_this_method": true, "net_moment_μB_per_formula_unit": 0.0, "site_moments_μB": {"V": [1.42, -1.42], "Se": [0.03, -0.03]}, "list_of_orders": [{"order": "the ground state's order (spins opposed in 2/3 of the V–V pairs at 3.41 Å, 1/3 at 5.91 Å, none at 6.20 Å and 5/7 at 6.82 Å)", "energy_meV_per_magnetic_atom": -302}, {"order": "spins opposed in 2/3 of the V–V pairs at 3.41 Å, 2/3 at 5.91 Å, all at 6.20 Å and none at 6.82 Å", "energy_meV_per_magnetic_atom": -271}, {"order": "spins opposed in 2/3 of the V–V pairs at 3.41 Å, 2/3 at 5.91 Å, none at 6.20 Å and 1/7 at 6.82 Å", "energy_meV_per_magnetic_atom": -271}, {"order": "spins opposed in 2/3 of the V–V pairs at 3.41 Å, 2/3 at 5.91 Å, all at 6.20 Å and 1/7 at 6.82 Å", "energy_meV_per_magnetic_atom": -267}, {"order": "parallel spins (1.8 μB on V)", "energy_meV_per_magnetic_atom": 0}]}, "ground_state": {"method": "r²SCAN", "program": "dft", "energy_above_hull_meV_per_atom": 57}, "notes_on_the_results": {"notes": ["By their coarse meshes of k-points, the list's energies can be several meV off.", "Spins are opposed in 2/3 of the V–V pairs at 3.41 Å.", "This is the lowest state found from 20 collinear starts. The list's distances and energies, per V, are from rougher runs with fewer k-points, on one structure close to the final one. With the two compared states relaxed and with the full k-points, this state lies 148 meV per V below the state without moments. The list leaves out further states, from +6.1 up. In the list, the state at 0 is a metal.", "By our own fit to the orders' energies, the V–V pairs at 3.41 Å favour opposed spins, yet this order has 1/3 of them parallel. So a non-collinear order, which this search leaves out, is likely to be lower.", "In its magnetic order, a distortion shifts atoms by up to 0.01 Å, which is averaged out in the structure that is given.", "Without a U, the gap in r²SCAN of a compound with moments on an open d shell can be several times too narrow."]}}